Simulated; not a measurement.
{"formula": "Cr2NiIr9", "space_group": "P4/mmm", "property": "electric field gradients and quadrupole couplings", "method": {"name": "r²SCAN", "program": "our DFT code", "known_error": "These runs use our DFT code's usual PAW data, as the ground state did."}, "notes": ["The gradients are for atoms at rest. Vzz is the tensor's principal value of largest size. A coupling is the size of eQVzz/h, for the isotope's tabulated quadrupole moment Q (Stone, IAEA, INDC(NDS)-0833, 2021). A site's number counts its element's sites in the structure's order.", "Spin–orbit coupling is left out, which can move the gradients at and beside Ir. In our tests it moved some heavy elements' by next to nothing, and Bi's in Bi₂Se₃ by over half.", "The gradients are those of the magnetic state, whose order, uneven filling of the orbitals or slight distortion can give a site a gradient or an asymmetry that the structure's symmetry forbids. Where it makes a site's atoms differ, the largest is given. An NQR line leaves out the hyperfine field of that order, which would split it.", "The remaining notes are on the crystal's structure and ground state.", "r²SCAN puts the magnetic metals Cr, Fe and Co too low in energy beside many of their compounds, so one that has been made can seem unstable, most of all where that element is among its competing phases.", "r²SCAN can give a metal moments that are too large, or that the real one lacks, and can choose the wrong order."], "caution": "Some of these results are doubtful; see the notes after them.", "structure": {"cell": {"a": 3.795, "c": 11.395}, "sites": [["Cr", "2g", 0, 0, 0.33], ["Ni", "1a", 0, 0, 0], ["Ir", "1c", 0.5, 0.5, 0], ["Ir", "2e", 0, 0.5, 0.5], ["Ir", "2h", 0.5, 0.5, 0.3337], ["Ir", "4i", 0, 0.5, 0.1673]], "relaxed_in": "r²SCAN", "starting_structure": "a calculated one from the Alexandria database"}, "values": {"sites": {"Cr": {"Vzz_1e21_V_per_m2": -0.45, "asymmetry": 0.0, "isotope": "53Cr", "quadrupole_coupling_size_MHz": 1.63, "highest_NQR_line_MHz": 0.814}, "Ni": {"Vzz_1e21_V_per_m2": -0.58, "asymmetry": 0.0, "isotope": "61Ni", "quadrupole_coupling_size_MHz": 2.25, "highest_NQR_line_MHz": 1.13}, "Ir1": {"Vzz_1e21_V_per_m2": -5.99, "asymmetry": 0.0, "Vzz_axis": "along c", "isotope": "191Ir", "quadrupole_coupling_size_MHz": 118, "highest_NQR_line_MHz": 59.1}, "Ir2": {"Vzz_1e21_V_per_m2": -4.52, "asymmetry": 0.29, "Vzz_axis": "at right angles to c", "isotope": "191Ir", "quadrupole_coupling_size_MHz": 89.2, "highest_NQR_line_MHz": 45.2}, "Ir3": {"Vzz_1e21_V_per_m2": -6.22, "asymmetry": 0.0, "Vzz_axis": "along c", "isotope": "191Ir", "quadrupole_coupling_size_MHz": 123, "highest_NQR_line_MHz": 61.4}, "Ir4": {"Vzz_1e21_V_per_m2": -6.64, "asymmetry": 0.11, "Vzz_axis": "at right angles to c", "isotope": "191Ir", "quadrupole_coupling_size_MHz": 131, "highest_NQR_line_MHz": 65.7}}}, "ground_state": {"method": "r²SCAN", "program": "our DFT code", "energy_above_hull_meV_per_atom": 28, "magnetic_order": "ferrimagnetic"}, "notes_on_the_results": {"notes": ["By Löwdin's projections in our DFT code, Ir1's d orbitals hold 7.93 electrons, and dxy + dx²−y² − (dxz + dyz)/2 − dz² is +0.07, with z along the axis of Vzz; Ir3's d orbitals hold 7.87 electrons, and dxy + dx²−y² − (dxz + dyz)/2 − dz² is +0.06, with z along the axis of Vzz; Ir4's d orbitals hold 7.89 electrons, and dxy + dx²−y² − (dxz + dyz)/2 − dz² is +0.05, with z along the axis of Vzz. These counts move charge from anions to cations, so they compare only between sites with like neighbours, and to about 0.03 electron. A positive imbalance makes Vzz more positive, but uneven p orbitals, which aren't counted, often outweigh it.", "The gradient at Ir1, Ir2, Ir3 and Ir4 is less sure than the known error says.", "The gradient at Ni is less sure than the known error says. In our repeats of gradients over 0.3 × 10²¹ V/m² that passed our other checks, our DFT code's and VASP's sizes differed by over a quarter at 17 of 48 sites of Ni, against 4% of the sites of most other elements.", "At Cr and Ni, a coarser mesh of k-points may change the gradient by up to a quarter, or by 0.04 × 10²¹ V/m² where it is small."]}, "run_times": {"this_property": ["Our DFT code, r²SCAN single point with electric field gradients (12 atoms, 1,152 k-points, spin-polarised): 2.1 min on 16 vCPUs (Intel Xeon).", "Our DFT code, r²SCAN single point with electric field gradients on a coarser k-mesh as a check (12 atoms, 486 k-points, spin-polarised): 2.6 min on 4 vCPUs (Intel Xeon).", "Our DFT code, r²SCAN single point (12 atoms, 486 k-points, spin-polarised): 91 s on 16 vCPUs (Intel Xeon).", "Together these used 69 vCPU-minutes."]}}